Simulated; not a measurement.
{"material": "P6₃/mmc AuSn(0001) on P6/mmm NbB₂(10-11)", "family": "joints between two conductors", "design": {"substrate": "NbB2", "film": "AuSn", "fit": 1}, "method": "One abrupt interface between two stoichiometric slabs in vacuum, at 0 K, with the film strained to the substrate. Indices are on the axes of each space group's standard setting. Each crystal was relaxed beforehand in r²SCAN+rVV10 in VASP. The learned potential PET-MAD ranked its faces and endings, and with D3 chose the arrangement, and but for magnetic metals and some other magnets set the film's thinning and inner displacements and each slab's far face, which DFT holds as they are. r²SCAN+rVV10 in our DFT code (PAW, 480 eV, dipole correction) relaxed up to 6 Å on each side of the interface, and the same atoms of each slab alone, for up to three pairs of endings. The values are those of the pair with the highest work of separation less the cost of its two cuts, which is the potential's less what the bare slabs gain in DFT.", "check_against_measurements": {"summary": "The works were compared with published values for 30 pairs. The 6 pairs of solid elements, whose values rest on estimated surface energies, were 0.27 J/m² off (root mean square), but the 24 of a metal on a carbide, nitride or boride, mostly measured as liquid drops and then raised by 28% (the median by which the solid metals' calculated surface energies exceed their liquids' measured surface tensions), were 1.3 J/m² too high on average, and their differences hardly beat predicting none (1.15 against 1.26 J/m²). The work functions of 41 faces, nearly all of elements, were 0.31 eV off, and 0.11 eV too low on average. Works between other compounds, and the distance, are unchecked. About a fifth of the library was added after this comparison: most of its magnets, ordered alloys and semimetals, every crystal of over 24 atoms, and those with Pr, Nd or a noble gas.", "properties": {"work of separation": {"bar": "missed, with an error in a change of 1.18 J/m², against a bar of 0.45 and 1.44 for predicting no change", "least_change_taken_as_resolved": "1.45 J/m²"}, "contact potential": {"bar": "missed, with an error in a change of 0.41 eV, against a bar of 0.30 and 0.82 for predicting no change", "least_change_taken_as_resolved": "0.45 eV"}}}, "warnings": ["Nothing tests how far the two crystals would react in time, or whether this interface could be grown. Other faces, endings or oxygen contents can give very different values."], "caution": "Some of these results are doubtful; see the notes after them.", "substrate": {"formula": "NbB2", "space_group": "P6/mmm", "lattice_lengths_A": [3.098, 3.098, 3.32], "face": "(10-11)", "cells_in_the_ending": 1, "outer_planes_before_relaxing": "B, Nb at 0.3 Å, B at 0.7 Å, B at 2.1 Å", "on_the_relaxed_bare_face": "each element's outermost atom lies at a depth of 0.0 Å for B and 0.4 Å for Nb", "bare_work_function_eV": 4.42}, "film": {"formula": "AuSn", "space_group": "P6_3/mmc", "lattice_lengths_A": [4.334, 4.334, 5.586], "face": "(0001)", "cells_in_the_ending": 1, "outer_planes_before_relaxing": "Au, Sn at 1.4 Å, Au at 2.8 Å", "on_the_relaxed_bare_face": "each element's outermost atom lies at a depth of 0.0 Å for Sn and 0.9 Å for Au", "note": "The lattice lengths are the unstrained crystal's, and the bare levels the strained film's.", "bare_work_function_eV": 4.16}, "fit": "4 cells of AuSn(0001) on 5 of NbB₂(10-11), with [2-1-10] along [10-1-2], in 66.1 Å² and 130 atoms; the film is strained by +3.2% and −1.5% in the plane and −0.3% along its normal", "values": {"work_of_separation_J_per_m2": 1.57, "shortest_distance_across_A": 2.17, "contact_potential_eV": -0.26}, "standard_errors": {"work_of_separation_J_per_m2": 0.01, "contact_potential_eV": 0.1, "shortest_distance_across_A": 0.05}, "definitions": {"work_of_separation_J_per_m2": "The energy to part the interface into two relaxed slabs, with the film still strained.", "shortest_distance_across_A": "The shortest distance between an atom of the substrate and one of the film.", "contact_potential_eV": "The film's work function less the substrate's, on the bare faces that join.", "standard_errors": "Rough allowances for tied endings, a field in a slab, charge in r²SCAN's bands or a semimetal's gap on the k-mesh. They aren't statistical, and leave out the method's own error."}, "search": ["the learned potential PET-MAD, with D3's dispersion, relaxed 32 placings of 2 pairs of endings, and has a work of separation of 1.80 J/m² for this one", "NbB₂ ends, before relaxing and in one cell of its face, in B, Nb at 0.3 Å, B at 0.7 Å, B at 2.1 Å", "AuSn ends, before relaxing and in one cell of its face, in Au, Sn at 1.4 Å, Au at 2.8 Å"], "other_endings": ["in the same DFT with AuSn ending in Sn, Au at 1.4 Å, Sn at 2.8 Å, which ranks 0.00 J/m² behind: contact potential −0.06 eV and work of separation 1.58 J/m², with a bare work function of 4.36 eV for AuSn and Au–B nearest across (its joined cell's furthest atom, of Au, moved 1.48 Å; less sure, for a rearranged joined cell)", "another pair of endings ties with the first, in this ranking or in the potential's alone, so its values could have come first"], "bonding": "shortest distance across 2.17 Å (Au–B, the film's atom first); contacts within 1.17 times their covalent radii and 0.7 Å of both atoms' shortest: Au–B 7.6 per nm² at 2.17–2.36 Å, Au–Nb 6.0 per nm² at 2.81–2.95 Å, Sn–Nb 3.0 per nm² at 3.21–3.34 Å", "structure": {"cell_A": [[0.0, 8.537, 0.0], [-7.746, -4.268, 0.0], [0.0, 0.0, 38.4]], "symbols": "B Nb B B Nb B B Nb B B Nb B B Nb B B Nb B B Nb B B Nb B B Nb B B Nb B B Nb B B Nb B B Nb B B Nb B B Nb B B Nb B B Nb B B Nb B B Nb B B Nb B B Nb B B Nb B B Nb B B Nb B B Nb B B Nb B B Nb B B Nb B B Nb B B Nb B Sn Au Sn Au Sn Au Sn Au Sn Au Sn Au Sn Au Sn Au Sn Au Sn Au Sn Au Sn Au Sn Au Sn Au Sn Au Sn Au Sn Au Sn Au Sn Au Sn Au", "substrate_atoms": 90, "positions_from_the_learned_potential_A": [[-6.19, 1.91, 6.63], [-4.65, 0.12, 7.02], [-4.65, 2.54, 7.03], [-4.65, 3.64, 8.65], [-6.2, 1.81, 9.02], [-6.2, 4.22, 9.35], [-4.65, 1.08, 10.74], [-4.65, 3.49, 11.09], [-6.2, 1.62, 11.44], [-6.2, 2.75, 12.83], [-4.65, 0.89, 13.18], [-4.65, 3.3, 13.53], [-6.2, 0.15, 14.92], [-6.19, 2.57, 15.25], [-4.65, 0.72, 15.64], [-4.64, 1.83, 17.15], [-6.23, 0.02, 17.26], [-6.2, 2.4, 17.66], [-3.1, 1.91, 6.63], [-1.55, 0.12, 7.02], [-1.55, 2.54, 7.03], [-1.55, 3.64, 8.65], [-3.1, 1.81, 9.02], [-3.1, 4.22, 9.35], [-1.55, 1.08, 10.74], [-1.55, 3.49, 11.09], [-3.1, 1.62, 11.44], [-3.1, 2.75, 12.83], [-1.55, 0.88, 13.17], [-1.55, 3.3, 13.53], [-3.1, 0.15, 14.94], [-3.1, 2.56, 15.26], [-1.55, 0.72, 15.61], [-1.55, 1.86, 17.03], [-3.08, 0.01, 17.3], [-3.11, 2.43, 17.67], [-4.65, -2.35, 6.63], [-3.1, 4.39, 7.02], [-3.1, 6.81, 7.03], [-3.1, -0.63, 8.65], [-4.65, -2.46, 9.02], [-4.65, -0.05, 9.35], [-3.1, 5.35, 10.74], [-3.1, -0.78, 11.09], [-4.65, 5.89, 11.44], [-4.65, -1.52, 12.83], [-3.1, 5.16, 13.17], [-3.1, -0.97, 13.53], [-4.65, 4.42, 14.92], [-4.65, -1.7, 15.26], [-3.1, 5.0, 15.6], [-3.11, 6.12, 17.08], [-4.63, 4.29, 17.24], [-4.65, -1.88, 17.67], [-7.74, -2.35, 6.63], [-6.19, 4.39, 7.02], [-6.2, -1.72, 7.03], [-6.2, -0.63, 8.65], [-7.74, -2.46, 9.02], [-7.75, -0.05, 9.35], [-6.2, -3.19, 10.74], [-6.2, -0.78, 11.09], [-7.75, -2.64, 11.44], [-0.0, 2.75, 12.83], [-6.2, -3.38, 13.17], [-6.19, -0.97, 13.53], [-7.74, -4.12, 14.93], [-0.0, 2.57, 15.25], [-6.2, 5.0, 15.62], [-6.2, -2.43, 17.11], [-0.0, 0.02, 17.28], [-7.74, -1.82, 17.64], [-1.55, 6.18, 6.63], [-7.74, 0.12, 7.02], [-7.74, 2.54, 7.03], [-7.74, 3.64, 8.65], [-1.55, 6.07, 9.02], [-1.55, -0.05, 9.35], [-0.0, 5.35, 10.74], [-7.74, 3.49, 11.09], [-1.55, 5.89, 11.44], [-1.55, 7.02, 12.83], [-7.74, 0.89, 13.17], [-7.74, 3.3, 13.53], [-1.55, 4.43, 14.92], [-1.54, 6.84, 15.26], [-0.0, 5.0, 15.6], [-7.74, 1.85, 17.08], [-1.55, 4.27, 17.26], [-1.57, 6.69, 17.65], [-6.28, 1.45, 31.77], [-1.07, 5.72, 30.62], [-7.46, 3.58, 29.18], [-1.06, 5.71, 27.76], [-6.27, 1.44, 26.36], [-1.06, 5.71, 24.97], [-7.43, 3.63, 23.65], [-0.99, 5.71, 22.27], [-6.26, 1.18, 20.99], [-1.02, 5.8, 19.6], [-6.28, -2.82, 31.77], [-1.07, 1.45, 30.62], [-7.46, -0.69, 29.18], [-1.06, 1.44, 27.76], [-6.27, -2.83, 26.36], [-1.06, 1.44, 24.97], [-7.45, -0.71, 23.61], [-1.17, 1.58, 22.17], [-6.62, -2.61, 20.67], [-1.49, 1.71, 19.36], [-2.41, 3.58, 31.77], [-4.94, 3.58, 30.62], [-3.59, 5.71, 29.18], [-4.93, 3.58, 27.76], [-2.4, 3.57, 26.36], [-4.93, 3.58, 24.97], [-3.57, 5.6, 23.55], [-4.94, 3.51, 22.1], [-3.12, 3.9, 19.97], [-6.13, 3.52, 19.56], [-2.41, -0.69, 31.77], [-4.94, -0.69, 30.62], [-3.59, 1.44, 29.18], [-4.93, -0.69, 27.76], [-2.4, -0.69, 26.36], [-4.93, -0.69, 24.97], [-3.61, 1.45, 23.6], [-4.83, -0.85, 22.27], [-2.34, -0.57, 20.77], [-4.82, -0.78, 19.55]], "relaxed_positions_A": [[-6.19, 1.91, 6.63], [-4.65, 0.12, 7.02], [-4.65, 2.54, 7.03], [-4.65, 3.64, 8.65], [-6.2, 1.81, 9.02], [-6.2, 4.22, 9.35], [-4.65, 1.08, 10.74], [-4.65, 3.49, 11.09], [-6.2, 1.62, 11.44], [-6.2, 2.75, 12.83], [-4.65, 0.9, 13.18], [-4.65, 3.31, 13.54], [-6.2, 0.2, 14.93], [-6.2, 2.6, 15.25], [-4.65, 0.76, 15.66], [-4.64, 1.88, 17.17], [-6.22, 0.07, 17.28], [-6.19, 2.45, 17.7], [-3.1, 1.91, 6.63], [-1.55, 0.12, 7.02], [-1.55, 2.54, 7.03], [-1.55, 3.64, 8.65], [-3.1, 1.81, 9.02], [-3.1, 4.22, 9.35], [-1.55, 1.08, 10.74], [-1.55, 3.49, 11.09], [-3.1, 1.62, 11.44], [-3.1, 2.75, 12.83], [-1.56, 0.9, 13.17], [-1.55, 3.32, 13.53], [-3.1, 0.19, 14.95], [-3.1, 2.61, 15.25], [-1.55, 0.76, 15.62], [-1.55, 1.9, 17.07], [-3.09, 0.05, 17.31], [-3.11, 2.47, 17.67], [-4.65, -2.35, 6.63], [-3.1, 4.39, 7.02], [-3.1, 6.81, 7.03], [-3.1, -0.63, 8.65], [-4.65, -2.46, 9.02], [-4.65, -0.05, 9.35], [-3.1, 5.35, 10.74], [-3.1, -0.78, 11.09], [-4.65, 5.89, 11.44], [-4.65, -1.52, 12.83], [-3.1, 5.17, 13.17], [-3.1, -0.96, 13.54], [-4.65, 4.46, 14.92], [-4.65, -1.65, 15.27], [-3.1, 5.04, 15.61], [-3.11, 6.15, 17.12], [-4.64, 4.33, 17.24], [-4.65, -1.85, 17.71], [-7.74, -2.35, 6.63], [-6.19, 4.39, 7.02], [-6.2, -1.72, 7.03], [-6.2, -0.63, 8.65], [-7.74, -2.46, 9.02], [-7.75, -0.05, 9.35], [-6.2, -3.19, 10.74], [-6.2, -0.78, 11.09], [-7.75, -2.64, 11.44], [0.0, 2.75, 12.83], [-6.19, -3.36, 13.17], [-6.2, -0.96, 13.54], [-7.75, -4.07, 14.93], [-0.01, 2.61, 15.25], [-6.2, 5.04, 15.62], [-6.2, -2.38, 17.13], [0.01, 0.05, 17.27], [-7.74, -1.79, 17.66], [-1.55, 6.18, 6.63], [-7.74, 0.12, 7.02], [-7.74, 2.54, 7.03], [-7.74, 3.64, 8.65], [-1.55, 6.07, 9.02], [-1.55, -0.05, 9.35], [0.0, 5.35, 10.74], [-7.74, 3.49, 11.09], [-1.55, 5.89, 11.44], [-1.55, 7.02, 12.83], [-7.75, 0.9, 13.17], [-7.75, 3.31, 13.54], [-1.55, 4.47, 14.92], [-1.54, 6.88, 15.26], [-0.01, 5.04, 15.62], [-7.74, 1.89, 17.13], [-1.56, 4.31, 17.26], [-1.57, 6.74, 17.66], [-6.36, 1.54, 31.78], [-1.15, 5.81, 30.63], [-7.54, 3.67, 29.19], [-1.13, 5.8, 27.77], [-6.35, 1.53, 26.37], [-1.14, 5.8, 24.98], [-7.51, 3.7, 23.6], [-0.99, 5.81, 22.25], [-6.24, 1.26, 20.94], [-1.0, 5.77, 19.6], [-6.36, -2.73, 31.78], [-1.15, 1.54, 30.63], [-7.54, -0.6, 29.19], [-1.13, 1.54, 27.77], [-6.35, -2.73, 26.37], [-1.14, 1.54, 24.98], [-7.54, -0.65, 23.55], [-1.25, 1.65, 22.17], [-6.55, -2.59, 20.81], [-1.31, 1.62, 19.4], [-2.49, 3.67, 31.78], [-5.02, 3.67, 30.63], [-3.67, 5.81, 29.19], [-5.01, 3.67, 27.77], [-2.47, 3.67, 26.37], [-5.01, 3.67, 24.98], [-3.61, 5.67, 23.52], [-4.99, 3.62, 22.11], [-2.98, 3.79, 20.09], [-6.08, 3.6, 19.57], [-2.49, -0.59, 31.78], [-5.02, -0.59, 30.63], [-3.67, 1.54, 29.19], [-5.01, -0.6, 27.77], [-2.47, -0.6, 26.37], [-5.01, -0.6, 24.98], [-3.69, 1.53, 23.57], [-4.88, -0.74, 22.28], [-2.34, -0.58, 20.81], [-4.78, -0.75, 19.57]], "largest_force_eV_per_A": 0.058}, "notes_on_the_results": {"warnings": ["Alone, the slab of AuSn has rearranged, moving an atom of Au by 2.9 Å. Its bare levels are that slab's, and the work is measured against it."]}, "run_times": ["structure search with the learned potential PET-MAD and D3 (130 atoms): 209 s on 16 vCPUs (AMD EPYC).", "r²SCAN+rVV10 relaxation of a slab in our DFT code, 5 runs (40 to 130 atoms): 70 to 241 s each on 16 vCPUs (Intel Xeon).", "r²SCAN+rVV10 single point of a slab in our DFT code, 5 runs (40 to 130 atoms): 56 to 283 s each on 16 vCPUs (Intel Xeon)."]}